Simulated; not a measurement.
{"formula": "MoSeS", "space_group": "R3m", "property": "point defect", "of": {"defect": "interstitial H"}, "method": {"name": "r²SCAN+rVV10 supercell at one k-point, searched from several starting structures in PBEsol, corrected for its size, and set against HSE06's band edges", "program": "VASP 6.6.1, with our DFT code for the band edges and the permittivity, and pydefect 0.10.1 for the correction", "known_error": "This sort of defect wasn't checked systematically, but donors' levels deeper than 0.1 eV were 0.4 eV from measured ones on average, and anion vacancies' 0.6 eV; formation energies were 0.5 eV off for Schottky and Frenkel pairs, nearly all in halides, and a like calculation of neutral oxygen vacancies was 0.8 eV off."}, "notes": ["Charges from +1 to −1 were calculated, in a supercell of 48 atoms whose images lie 9.8 Å apart. There, at one mean-value k-point, away from Γ, VASP relaxed twelve defect structures with PBEsol, and then, with r²SCAN+rVV10, the best at each charge that the defect held. A relaxation stops, often at its first step in the second functional, once it is predicted to gain under 4 meV more in the first or 8 meV in the second, and that gain is counted. One that runs out of steps may have up to 50 meV left. The size correction (after Kumagai and Oba) uses a static permittivity of 6.6 to 16.0 by axis.", "H₂ is taken as no richer than at 1000 K and 1 bar, and all else is at 0 K. Steam and hydrogen's other gaseous compounds are counted only as solids at 0 K, so in a crystal that hydrogen reduces easily the true formation energy is higher.", "Only its likeliest places were calculated, so a lower one may have been missed. Only the nearest neighbours are listed, so longer bonds may be left out."], "caution": "Some of these results are doubtful; see the notes after them.", "structure": {"cell": {"a": 3.241, "c": 19.07}, "sites": [["Mo", "3a", 0, 0, 0], ["Se", "3a", 0, 0, 0.2447], ["S", "3a", 0, 0, 0.4131]], "relaxed_in": "r²SCAN+rVV10", "starting_structure": "a calculated one from the Open Quantum Materials Database"}, "values": {"host_band_gap_eV": 1.38, "stable_charges": [1, 0], "further_charges_may_be_stable": true, "transition_levels": [{"charges": "+1/0", "above_valence_band_eV": 0.95, "below_conduction_band_eV": 0.43}], "formation_energy_with_fermi_level_at_valence_band_top_eV": {"+1": 1.18, "0": 2.13}, "formation_energy_with_fermi_level_in_mid_gap_eV": 1.87, "growth_for_these_energies": {"favours_the_defect": "most", "chemical_potentials_from_elements_at_0_K_eV": {"H": -0.71}, "in_equilibrium_with": ["H₂ gas at 1000 K and 1 bar"]}, "unpaired_electrons": {"+1": 0, "0": 1}, "capture_of_a_carrier": {"charge_before": 0, "captures": "hole", "zero_phonon_line_eV": 0.95, "relaxation_energy_eV": 0.08, "mean_phonon_energy_meV": null, "huang_rhys_factor": null, "classical_barrier_to_nonradiative_capture_eV": null, "emission_peak_if_radiative_eV": 0.87, "emission_width_at_300_K_eV": 0.15}}, "ground_state": {"method": "r²SCAN+rVV10", "program": "our DFT code", "energy_above_hull_meV_per_atom": 7, "magnetic_order": "none"}, "notes_on_the_results": {"notes": ["Aligned by the mean electrostatic potential, HSE06's valence-band top lies 0.24 eV below r²SCAN+rVV10's, and its conduction-band bottom 0.19 eV above r²SCAN+rVV10's, whose gap is 0.94 eV with the supercell's settings. Unless it is said below, a deep level stays put while those edges move, so its depth changes by that edge's shift.", "At a charge of +1, it has 3 Mo at 1.88 Å. At a charge of 0, with one unpaired electron and 57% of the atoms' spin on two Mo, it has 3 Mo at 1.91 Å. At a charge of −1, it has 1 S at 1.43 Å.", "At a charge of 0 the defect can capture a hole from the valence-band top, which frees 0.95 eV. The atoms then move, by 1.0 amu^½ Å in mass-weighted distance, and give 0.08 eV to phonons, so the emission peaks at 0.87 eV. They relax too little within the cell for the phonons' energy to be told from noise, but by a classical estimate the band is 0.15 eV wide at half its height at 300 K. As it came, that energy is 35 meV, for a Huang–Rhys factor of 2.3, which is only for information. The two states' parabolas cross 2.4 eV up, which is the classical barrier to capture without light. Any error in HSE06's gap passes into these energies. With so little relaxation the barrier can't be told from noise either. In our tests in GaN, this method's emission peaks were 0.15 to 0.9 eV too low.", "The energy at a charge of −1 turns on whether one of its orbitals shifts with a band edge from r²SCAN to HSE06, so neither that nor its levels are settled. Whether a charge more negative than 0 is stable isn't known, since that turns on an energy that this method can't give.", "These numbers aren't settled, and are only for information. With the Fermi level at the valence-band top, the formation energy came out at 3.34 eV at a charge of −1. Counted from the valence-band top, the runs put the level (0/−1) at 1.21 eV.", "The remaining notes are on the crystal's structure and ground state.", "At its size, the gap in r²SCAN+rVV10 is typically 20 to 40% too narrow, by our tests, and can be under half the real one."]}, "run_times": {"this_property": ["Our DFT code, r²SCAN single point, 2 runs (3 atoms): 3 s (196 k-points) and 4 s (722 k-points) on 4 vCPUs (AMD EPYC).", "Our DFT code, r²SCAN single point with band energies, 3 runs (3 atoms): from 4 s (196 k-points, bands at 37 k-points) to 6 s (432 k-points, bands at 4 k-points) on 4 vCPUs (AMD EPYC), summing to 16 s.", "Our DFT code, HSE06 single point with band energies (3 atoms, 432 k-points, bands at 3 k-points): 39 s on 16 vCPUs (AMD EPYC).", "Our DFT code, r²SCAN DFPT Γ-point phonons, permittivity and Born charges with their ground state (3 atoms, 338 k-points, further k-points of its own for the field's response): 28 s on 4 vCPUs (AMD EPYC).", "pydefect, finite-size charge corrections, 14 runs: 2 to 3 s each on 4 vCPUs (AMD EPYC), summing to 36 s.", "Its runs, timed or not, include those on the perfect crystal, and any on an element, but not those behind its hull of competing phases."]}}